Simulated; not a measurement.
{"stack_from_the_bottom_up": "Mo(110) | 2 atomic planes of Ru(0001) | Mo(110)", "subject": "The electrical resistance and the adhesion of a thin crystalline layer between two conductors, as at the floor of a via in a chip's wiring.", "series": ["Conductors on both sides of 2 atomic planes of Ru(0001) (what changes is the conductor, and with it the match of the lattices)", "Films of Ru(0001) between two crystals of Mo(110) (what changes is the film's thickness)"], "method": {"structure": "Plane-wave PAW r²SCAN in our DFT code, at 0 K, with a smooth cutoff centred on 450 eV and no spin–orbit coupling. The slab has 170 atoms and 97 Å², with vacuum beyond it and a dipole correction. Its crystals share one plane lattice, at which each bulk was relaxed along the normal. Each lead's outer planes keep that bulk's spacing, and the upper ones move as one block. The rest was relaxed with 10 k-points in the plane and 0.2 eV of Gaussian smearing, without spin.", "search": "The learned potentials PET-MAD-XS and PET-MAD proposed forms, in 360 relaxations and short anneals. Those varied each crystal's translation and twin, and the number of each lead's atoms at its face (by whole formula units), which come from or go to its bulk. 2 of 2 independent searches ended within 0.01 J/m² of PET-MAD's lowest. r²SCAN relaxed 4 forms, and the lowest that kept both leads' crystals whole is given. The faces, their terminations and orientation, and the repeat were chosen, and not searched. The interfaces were kept sharp, so mixing and reaction weren't tried.", "resistance": "Landauer transmission at zero bias between two semi-infinite perfect crystals, from plane-wave PAW DFT in our DFT code, in r²SCAN, PBEsol and LAK (the meta-GGA of Lebeda, Aschebrock and Kümmel), all on one structure. The junction's potential comes from a slab of 310 atoms, with about 15 Å or more of each crystal, k-points that span 38 Å or more, a Gaussian smearing of 0.1 eV and no search for lower electronic states. Each crystal's potential comes from a bulk run of its own. The plane waves fade out smoothly around 450 eV in r²SCAN, 360 eV in PBEsol and 570 eV in LAK. The conductance per area, G, is averaged over the electrons' energies at 300 K, with the atoms at rest, and is summed over 50 inequivalent k-points in r²SCAN, on a fixed mesh of 12×8. With G₁ and G₂ the perfect crystals' ballistic conductances, the specific resistance is 1/G − (1/G₁ + 1/G₂)/2, a formula that takes the arriving electrons' directions to be randomised. 1 fΩ m² is 10⁻¹⁵ Ω m².", "adhesion": "The work of adhesion parts two materials. A bare lead is left with a perfect, pure face, for which any atoms come from or go to its bulk, and a film stays on its other side. The stack has the same layers from both ends, so only its upper side was parted. Each half keeps the stack's plane lattice, and was shaken and relaxed by r²SCAN, with no search for reconstructions. The energies are single points with 18 k-points and 0.15 eV of smearing, extrapolated to none, each with a search for lower electronic states, which tries other magnetic orders in r²SCAN only. PBEsol and RPBE use r²SCAN's structures, scaled evenly to their own mean volume of the two leads."}, "checks_and_errors": {"resistance": "This method missed its lab check. On sharp joins of 27 pairs of elemental metals, the main method differed from the resistances measured in cold, mostly sputtered multilayers by a factor of 1.8 on average, with 16 too high, and several off by over threefold. A magnet counted by a quarter of the sum of its two spins' resistances. Without the 4 pairs that mix most in those samples the mean factor was 1.6. Where two pairs' measurements differ by over 75%, it ordered them rightly 83% of the time. Through a layer of h-BN it was many orders of magnitude under the one measurement, whose transferred sheet may not have been in clean contact. We found no usable measurement for a conducting liner, a residue or a compound's join. As a second code, SIESTA with TBtrans repeated 88 of our smaller junctions in PBEsol, on the same structures and by the same formula. Of those, 53 had a liner or residue, and 81 were drawn at random. It gave no result on 2 more. It hadn't finished 2 more. Our DFT code's whole resistance differed from SIESTA's by a median 1.9%, and by at most 17%.", "adhesion": "Works of adhesion missed our lab check, on 12 similar pairs, nearly all with Cu. Clean cells at 0 K differed from the measurements, most of which were made hot, by 99% of their size on average (10 too high).", "our_tests_of_these_stacks": "In 12 stacks, longer leads with refined k-points moved the resistance by under 4%, but by 9% through graphene. In eight, denser k-points moved the work by under 1%. Relaxing 4 Å more of each lead moved the work by up to 3%, and the resistance by up to 4% in six joins and by 5, 9 and 21% through three crystalline films. In 11 such stacks drawn at random, a search of twice the effort from another seed found a form over 0.01 J/m² lower once, by 0.08 J/m². The match matters more: Mo(001) | TiN(001) | Mo(001) had about three times the resistance and twice the adhesion with Mo[100] along TiN[110], atom for atom, as with their cube axes aligned, at 8:9 cells.", "limits": "The film has no vacancies or grain boundaries, and its atoms are at rest, so it lacks a real film's own resistivity, and its resistance needn't rise with its thickness. A real liner is often amorphous, off its formula or oxidised. A small repeat has no widely spaced misfit dislocations, and fixes the crystals' orientation and strain."}, "layers_in_r²SCAN": {"lower Mo": {"crystal": "bcc", "surface_cells": 14, "principal_strains_in_the_plane_percent": [-0.2, -0.9], "strain_along_the_normal_percent": 0.5}, "Ru": {"crystal": "hcp", "surface_cells": 15, "principal_strains_in_the_plane_percent": [1.8, 0.5], "height_from_its_lowest_atom_to_its_highest_A": 2.42, "mean_and_largest_distance_of_an_atom_from_its_crystal's_site_A": [0.68, 0.94], "least_angle_between_its_closest_rows_and_those_of_the_crystal_below_deg": 11}, "upper Mo": {"crystal": "bcc", "surface_cells": 14, "principal_strains_in_the_plane_percent": [-0.2, -0.9], "strain_along_the_normal_percent": 0.5, "least_angle_between_its_closest_rows_and_those_of_the_crystal_below_deg": 11}, "atoms_added_to_the_lower_and_the_upper_lead's_perfect_face": [0, 0]}, "resistance": {"by_method": {"r²SCAN": {"specific_resistance_fOhm_m2": 1.12, "conductance_per_fOhm_m2": 0.5056, "perfect_crystal's_ballistic_conductance_per_fOhm_m2": 1.17, "percent_of_channels_reflected": 56.8, "change_in_the_resistance_on_every_other_k_point_percent": 0.0}, "PBEsol": {"specific_resistance_fOhm_m2": 1.08, "conductance_per_fOhm_m2": 0.5235, "perfect_crystal's_ballistic_conductance_per_fOhm_m2": 1.21, "percent_of_channels_reflected": 56.8, "change_in_the_resistance_on_every_other_k_point_percent": 0.2}, "LAK": {"specific_resistance_fOhm_m2": 1.19, "conductance_per_fOhm_m2": 0.4827, "perfect_crystal's_ballistic_conductance_per_fOhm_m2": 1.13, "percent_of_channels_reflected": 57.3, "change_in_the_resistance_on_every_other_k_point_percent": 0.0}}, "range_across_methods_as_percent_of_their_mean": 8.9, "what_it_adds_to_a_via_of_10_by_10_nm_in_r²SCAN_ohm": 11.2}, "adhesion": {"Ru | upper Mo": {"work_of_adhesion_J_m2": {"r²SCAN": 5.41, "PBEsol": 5.69, "RPBE": 4.63}, "work_functions_of_the_parted_faces_in_r²SCAN_eV": {"lower half": 4.94, "upper half": 4.56}}}, "with_copper_for_comparison": {"Cu(111) | 2 atomic planes of Ru(0001) | Cu(111)": {"specific_resistance_fOhm_m2": {"r²SCAN": 0.474, "PBEsol": 0.491, "LAK": 0.463}, "work_of_adhesion_J_m2": {"r²SCAN": 3.32, "PBEsol": 3.57, "RPBE": 2.56}}}, "bonds_and_charges_in_r²SCAN": {"lower Mo | Ru": {"spacing_of_the_two_first_layers_A": 2.23, "their_ranges_of_heights_A": [0.23, 0.44], "pairs_of_the_two_materials": {"Mo-Ru": {"shortest_A": 2.43, "within_3.48_A": {"per_nm2": 52.5, "mean_A": 2.88}}}, "atoms_at_the_interface": {"lower Mo": {"Mo": {"atoms": 14, "mean_bader_charge_e": 0.22}}, "Ru": {"Ru": {"atoms": 15, "mean_bader_charge_e": -0.22}}}}, "Ru | upper Mo": {"spacing_of_the_two_first_layers_A": 2.23, "their_ranges_of_heights_A": [0.44, 0.22], "pairs_of_the_two_materials": {"Ru-Mo": {"shortest_A": 2.41, "within_3.48_A": {"per_nm2": 51.5, "mean_A": 2.86}}}, "atoms_at_the_interface": {"Ru": {"Ru": {"atoms": 15, "mean_bader_charge_e": -0.22}}, "upper Mo": {"Mo": {"atoms": 14, "mean_bader_charge_e": 0.22}}}}, "the leads' deeper relaxed planes": {"lower Mo": {"Mo": {"atoms": 28, "mean_bader_charge_e": 0.02}}, "upper Mo": {"Mo": {"atoms": 28, "mean_bader_charge_e": 0.02}}}, "net_bader_charge_e_per_nm2": {"lower Mo": 3.3, "Ru": -6.7, "upper Mo": 3.3}}, "notes": ["The Ru is partly rebuilt, with its atoms 0.7 Å from its crystal's sites on average, and up to 0.9 Å."], "structure": {"about": "The relaxed slab. Its first 28 atoms and its next 28 are perfect crystal, which the lower and the upper lead continue.", "cell_A": [[8.1615, 0.0, 0.0], [1.4613, 11.9068, 0.0], [0.0, 0.0, 38.0]], "atoms_A": [["Mo", 6.038, 1.701, 8.739], ["Mo", 6.935, 4.252, 8.739], ["Mo", 7.831, 6.804, 8.739], ["Mo", 8.727, 9.355, 8.739], ["Mo", 0.0, 0.0, 8.739], ["Mo", 0.896, 2.551, 8.739], ["Mo", 1.792, 5.103, 8.739], ["Mo", 2.688, 7.654, 8.739], ["Mo", 3.584, 10.206, 8.739], ["Mo", 3.019, 0.85, 8.739], ["Mo", 3.915, 3.402, 8.739], ["Mo", 4.811, 5.953, 8.739], ["Mo", 5.708, 8.505, 8.739], ["Mo", 6.604, 11.056, 8.739], ["Mo", 7.548, 2.126, 6.5], ["Mo", 8.444, 4.678, 6.5], ["Mo", 1.179, 7.229, 6.5], ["Mo", 2.075, 9.781, 6.5], ["Mo", 1.51, 0.425, 6.5], ["Mo", 2.406, 2.977, 6.5], ["Mo", 3.302, 5.528, 6.5], ["Mo", 4.198, 8.08, 6.5], ["Mo", 5.094, 10.631, 6.5], ["Mo", 4.529, 1.276, 6.5], ["Mo", 5.425, 3.827, 6.5], ["Mo", 6.321, 6.379, 6.5], ["Mo", 7.217, 8.93, 6.5], ["Mo", 8.113, 11.482, 6.5], ["Mo", 0.676, 4.495, 28.724], ["Mo", 7.942, 1.944, 28.724], ["Mo", 8.507, 11.299, 28.724], ["Mo", 7.611, 8.747, 28.724], ["Mo", 6.715, 6.196, 28.724], ["Mo", 5.818, 3.645, 28.724], ["Mo", 4.922, 1.093, 28.724], ["Mo", 5.488, 10.448, 28.724], ["Mo", 4.591, 7.897, 28.724], ["Mo", 3.695, 5.346, 28.724], ["Mo", 2.799, 2.794, 28.724], ["Mo", 1.903, 0.243, 28.724], ["Mo", 2.468, 9.598, 28.724], ["Mo", 1.572, 7.047, 28.724], ["Mo", 2.186, 4.92, 30.964], ["Mo", 1.29, 2.369, 30.964], ["Mo", 1.855, 11.724, 30.964], ["Mo", 9.12, 9.173, 30.964], ["Mo", 8.224, 6.621, 30.964], ["Mo", 7.328, 4.07, 30.964], ["Mo", 6.432, 1.518, 30.964], ["Mo", 6.997, 10.874, 30.964], ["Mo", 6.101, 8.322, 30.964], ["Mo", 5.205, 5.771, 30.964], ["Mo", 4.309, 3.219, 30.964], ["Mo", 3.413, 0.668, 30.964], ["Mo", 3.978, 10.023, 30.964], ["Mo", 3.082, 7.472, 30.964], ["Mo", 1.472, 0.442, 15.42], ["Mo", 2.406, 2.953, 15.554], ["Mo", 3.32, 5.55, 15.399], ["Mo", 4.23, 8.056, 15.529], ["Mo", 5.106, 10.579, 15.485], ["Mo", 4.512, 1.262, 15.474], ["Mo", 5.364, 3.77, 15.41], ["Mo", 6.31, 6.393, 15.442], ["Mo", 7.311, 8.94, 15.534], ["Mo", 8.09, 11.507, 15.396], ["Mo", 7.577, 2.173, 15.515], ["Mo", 8.389, 4.709, 15.342], ["Mo", 1.204, 7.231, 15.438], ["Mo", 2.159, 9.771, 15.569], ["Mo", 3.02, 0.839, 13.226], ["Mo", 3.893, 3.381, 13.207], ["Mo", 4.806, 5.95, 13.199], ["Mo", 5.724, 8.5, 13.231], ["Mo", 6.603, 11.041, 13.218], ["Mo", 6.041, 1.696, 13.216], ["Mo", 6.91, 4.251, 13.186], ["Mo", 7.835, 6.835, 13.196], ["Mo", 8.74, 9.357, 13.231], ["Mo", 0.008, 0.002, 13.226], ["Mo", 0.888, 2.56, 13.211], ["Mo", 1.786, 5.094, 13.195], ["Mo", 2.707, 7.677, 13.22], ["Mo", 3.59, 10.193, 13.236], ["Mo", 4.529, 1.269, 10.979], ["Mo", 5.42, 3.822, 10.971], ["Mo", 6.323, 6.384, 10.97], ["Mo", 7.221, 8.935, 10.974], ["Mo", 8.113, 11.479, 10.976], ["Mo", 7.55, 2.122, 10.98], ["Mo", 8.443, 4.681, 10.97], ["Mo", 1.183, 7.232, 10.979], ["Mo", 2.079, 9.784, 10.988], ["Mo", 1.511, 0.422, 10.982], ["Mo", 2.405, 2.969, 10.984], ["Mo", 3.304, 5.53, 10.977], ["Mo", 4.201, 8.082, 10.981], ["Mo", 5.096, 10.625, 10.989], ["Ru", 1.032, 4.205, 17.575], ["Ru", 3.712, 4.206, 17.583], ["Ru", 6.509, 4.304, 17.524], ["Ru", 1.002, 1.688, 17.83], ["Ru", 3.643, 1.707, 17.946], ["Ru", 6.338, 1.703, 17.725], ["Ru", 9.258, 11.429, 17.539], ["Ru", 3.76, 11.332, 17.62], ["Ru", 6.452, 11.382, 17.529], ["Ru", 6.319, 8.816, 17.888], ["Ru", 9.143, 8.833, 17.767], ["Ru", 3.669, 8.835, 17.969], ["Ru", 4.996, 6.445, 17.674], ["Ru", 7.839, 6.562, 17.538], ["Ru", 2.339, 6.494, 17.708], ["Ru", 7.796, 3.195, 19.518], ["Ru", 2.355, 3.197, 19.7], ["Ru", 5.156, 3.214, 19.539], ["Ru", 7.726, 0.687, 19.842], ["Ru", 2.231, 0.583, 19.933], ["Ru", 5.038, 0.671, 19.922], ["Ru", 7.83, 10.326, 19.5], ["Ru", 2.316, 10.333, 19.675], ["Ru", 5.171, 10.328, 19.711], ["Ru", 4.984, 7.743, 19.942], ["Ru", 7.77, 7.832, 19.859], ["Ru", 2.266, 7.799, 19.899], ["Ru", 3.667, 5.48, 19.923], ["Ru", 6.481, 5.603, 19.778], ["Ru", 0.969, 5.514, 19.763], ["Mo", 4.223, 3.215, 21.928], ["Mo", 3.438, 0.651, 22.064], ["Mo", 3.952, 9.98, 21.951], ["Mo", 3.148, 7.439, 22.117], ["Mo", 2.156, 4.902, 22.021], ["Mo", 1.208, 2.352, 21.905], ["Mo", 1.887, 11.698, 22.058], ["Mo", 9.11, 9.184, 21.894], ["Mo", 8.208, 6.595, 22.06], ["Mo", 7.309, 4.088, 21.938], ["Mo", 6.412, 1.572, 21.952], ["Mo", 7.017, 10.885, 21.989], ["Mo", 6.159, 8.374, 22.035], ["Mo", 5.217, 5.75, 22.032], ["Mo", 5.803, 3.645, 24.233], ["Mo", 4.925, 1.108, 24.241], ["Mo", 5.487, 10.45, 24.243], ["Mo", 4.617, 7.899, 24.275], ["Mo", 3.692, 5.315, 24.268], ["Mo", 2.785, 2.79, 24.233], ["Mo", 1.899, 0.236, 24.242], ["Mo", 2.477, 9.585, 24.251], ["Mo", 1.581, 7.05, 24.263], ["Mo", 0.659, 4.466, 24.243], ["Mo", 7.935, 1.951, 24.226], ["Mo", 8.505, 11.306, 24.234], ["Mo", 7.633, 8.76, 24.25], ["Mo", 6.722, 6.198, 24.265], ["Mo", 7.326, 4.065, 26.481], ["Mo", 6.429, 1.522, 26.473], ["Mo", 6.997, 10.879, 26.482], ["Mo", 6.106, 8.326, 26.49], ["Mo", 5.203, 5.764, 26.492], ["Mo", 4.306, 3.213, 26.489], ["Mo", 3.413, 0.668, 26.487], ["Mo", 3.977, 10.025, 26.484], ["Mo", 3.084, 7.467, 26.494], ["Mo", 2.183, 4.916, 26.485], ["Mo", 1.285, 2.363, 26.477], ["Mo", 1.854, 11.726, 26.481], ["Mo", 9.121, 9.178, 26.477], ["Mo", 8.223, 6.617, 26.486]]}, "run_times": ["r²SCAN relaxation of a bulk crystal, in our DFT code, 2 runs (1 to 2 atoms): 4 to 7 s each on 8 vCPUs (AMD EPYC).", "r²SCAN relaxation of the bulk crystals on their common plane lattice, in our DFT code (1 atoms): 39 s on 16 vCPUs (AMD EPYC).", "search for the stack's forms with the learned potentials PET-MAD-XS and PET-MAD, 2 runs (170 atoms): 772 to 1,183 s each on 16 vCPUs (AMD EPYC).", "r²SCAN relaxation of the stack, in our DFT code, 4 runs (169 to 170 atoms): 858 to 2,829 s each on 32 vCPUs (AMD EPYC, AMD EPYC 9755).", "r²SCAN single point of a strained bulk crystal, in our DFT code (1 atoms): 29 s on 16 vCPUs (AMD EPYC).", "r²SCAN single point, in our DFT code, 2 runs (100 to 170 atoms): 107 to 156 s each on one H100.", "r²SCAN relaxation of one of the parted halves, in our DFT code, 2 runs (70 to 100 atoms): 116 to 509 s each on 16 vCPUs (AMD EPYC, Intel Xeon).", "r²SCAN single point, in our DFT code, in which at least one calculation stopped for want of memory: 553 s on 16 vCPUs (AMD EPYC).", "PBEsol relaxation of a bulk crystal, in our DFT code (1 atoms): 6 s on 8 vCPUs (AMD EPYC).", "PBEsol single point, in our DFT code, in which at least one calculation stopped for want of memory: 184 s on 16 vCPUs (AMD EPYC).", "PBEsol single point, in our DFT code, 2 runs (100 to 170 atoms): 33 to 54 s each on one H100.", "RPBE relaxation of a bulk crystal, in our DFT code (1 atoms): 6 s on 8 vCPUs (AMD EPYC).", "RPBE single point, in our DFT code, in which at least one calculation stopped for want of memory: 363 s on 16 vCPUs (Intel Xeon).", "RPBE single point, in our DFT code (100 atoms): 966 s on 32 vCPUs (AMD EPYC 9755).", "r²SCAN single point, in our DFT code (70 atoms): 3,136 s on 16 vCPUs (Intel Xeon).", "PBEsol single point, in our DFT code (70 atoms): 1,524 s on 16 vCPUs (Intel Xeon).", "RPBE single point, in our DFT code (70 atoms): 840 s on 16 vCPUs (Intel Xeon).", "RPBE single point, in our DFT code (170 atoms): 60 s on one H100.", "r²SCAN transmission in our DFT code (310 atoms): 207 s on one H100.", "PBEsol transmission in our DFT code (310 atoms): 153 s on one H100.", "LAK transmission in our DFT code (310 atoms): 241 s on one H100."]}